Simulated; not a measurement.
{"formula": "Na2CeNpSe4", "space_group": "P2/m", "property": "effective masses", "method": {"name": "r²SCAN+rVV10 without spin–orbit coupling or phonons, as the bare bands' conductivity masses, averaged over each edge's carriers at 300 K", "program": "The DFT code and BoltzTraP2 26.3.1", "known_error": "Our tests don't cover masses that fail their checks, or that are from a gap under 0.1 eV."}, "notes": ["Carrier masses, by BoltzTraP2 on the DFT code's bands in r²SCAN+rVV10 without spin–orbit coupling, whose gap is 0.86 eV. They are averaged over the carriers in all of a band edge's valleys at 300 K, with one relaxation time. The figures in these notes are only a guide, and aren't given as values.", "In reality an actinide's 5f bands are much changed by spin–orbit coupling and by correlation, which are left out, so the figures for any edge that is made of them are only a rough guide.", "The remaining notes are on the crystal's structure and ground state.", "r²SCAN leaves the 4f electron of trivalent Ce at the Fermi level, which can make an insulator a metal. A partly filled 4f shell has several states in r²SCAN, and a calculation can end in one that is up to 0.1 eV per atom above the lowest.", "A partly filled 5f shell has several states in r²SCAN, and a calculation can end in one that is up to 0.1 eV per atom above the lowest, with another gap and another ranking of the magnetic orders.", "The ground state's moments on neptunium are the spins alone, without the orbital moments that spin–orbit coupling brings. The real moments on neptunium, and their order, may be quite different, or they may vanish.", "r²SCAN puts the filled 5f levels of neptunium too high and the empty ones too low, so the real gap may be much wider than r²SCAN's.", "r²SCAN+rVV10 can choose the wrong magnetic order, or give one to a crystal that really has none."], "structure": {"cell": {"a": 7.401, "b": 4.271, "c": 7.265, "beta": 109.84}, "sites": [["Na", "1a", 0, 0, 0], ["Na", "1e", 0.5, 0.5, 0], ["Ce", "1f", 0, 0.5, 0.5], ["Np", "1g", 0.5, 0, 0.5], ["Se", "2m", 0.2494, 0, 0.74], ["Se", "2n", 0.2564, 0.5, 0.2617]], "relaxed_in": "r²SCAN+rVV10", "starting_structure": "a calculated one from the Alexandria database"}, "values": {"electron_mass_mₑ": null, "hole_mass_mₑ": null}, "ground_state": {"method": "r²SCAN+rVV10", "program": "dft", "energy_above_hull_meV_per_atom": 0, "magnetic_order": "antiferromagnetic"}, "notes_on_the_results": {"notes": ["Electrons: 1.28 mₑ along b, 1.53 at 6° from the normal to the ab plane and 1.90 at 6° from a, with a harmonic mean of 1.53. Their density-of-states mass, with all bands and valleys, is 2.42 mₑ. At the edge's own wavevector, the next band of its spin lies 0.04 eV higher. Among the states within 0.1 eV of the edge, that vertical distance falls to zero.", "Holes: 12.9 mₑ along b, 23.1 at 3° from the normal to the ab plane and 28.3 at 3° from a, with a harmonic mean of 19.2. Their density-of-states mass, with all bands and valleys, is 17.6 mₑ. At the edge's own wavevector, the next band of its spin lies 0.50 eV lower. Among the states within 0.1 eV of the edge, that vertical distance falls to about 0.01 eV.", "The magnetic cell is twice as large as the crystal's primitive cell. That folds the bands, so the next band can be the same one, brought from another wavevector.", "These masses aren't settled, since they fail our usual checks: the interpolation misses further levels near the edges by about 15 meV; the holes' interpolated slopes are too far from the calculated ones."]}, "run_times": {"this_property": ["r²SCAN+rVV10 single point with band energies, 11 runs (16 atoms, 100 k-points, spin-polarised): from 9.2 min (bands at 44 k-points) to 39 min (bands at 372 k-points) on 16 vCPUs, summing to 3.8 h.", "r²SCAN+rVV10 single point with band energies, 4 runs (16 atoms, 100 k-points, spin-polarised): from 11 min (bands at 320 k-points) to 14 min (bands at 270 k-points) on 32 vCPUs (Intel Xeon), summing to 46 min.", "BoltzTraP2, band interpolation and Boltzmann transport (16 atoms, 16 bands, 627 irreducible k-points): 24 s on 4 vCPUs (AMD EPYC).", "Together these used 86 vCPU-hours."]}}